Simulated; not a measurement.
{"material": "amorphous SiO₂/largely crystalline HfO₂ with an oxide layer of Rb, at 10.9×10¹⁴ cations/cm²", "family": "thinner and thicker dipole layers between amorphous silica and largely crystalline hafnia", "design": {"dopant": "Rb", "codopant": null, "share": 50, "cations": 12}, "added_cations_1e14_per_cm2": {"Rb": 10.88}, "method": "Learned potentials made this structure. NEP89 quenched the two films, and PET-MAD relaxed them, and then, with every mass set to 25 u, melted the middle of the stack at 5000 K, held it at 3200 K for 4.5 ps, cooled it to 1400 K in 9 ps and then to 100 K, and relaxed it. r²SCAN at 500 eV (PAW, Γ point, dipole correction) then relaxed it for up to 12 steps, towards 0.12 eV/Å. Atoms tagged 0 stayed where the potentials put them, and those tagged 2 moved as one body. The undoped stacks' and crystalline oxides' values were calculated beforehand in the DFT code, with the same PAW files. A threshold shift is the vacuum step of a blank, which is the same stack with a layer of HfO₂, less this stack's. The blank's layer has as many cations as this one. What HSE06 adds to the blank is taken from a blank with eight. No cell was tested for whether bonds still join the silica to the hafnia.", "check_against_measurements": "At this dose the method failed its check. With La, Al and Y, mean shifts from the blank were 0.37 V off, where predicting no shift gives 0.29, though the three came out in the measured order. From the stack with no layer, which wasn't the check's zero, they were 0.20 V off. The measured values were interpolated or scaled from other doses, and the other elements and quantities are unchecked at this one. No measured shift was compared for Rb.", "limits": "There is no silicon channel, gate metal or fixed charge, and the layer was put at the interface by hand. The potentials have no explicit long-range electrostatics. PET-MAD's energies favour large dipoles more than r²SCAN's do, so it probably exaggerates differences between layers. The slab's free faces can set its gap. The melt's height is fixed by an assumed volume for each oxide, which the added thickness mostly repeats.", "note": "This is one small glass. Its step scatters from glass to glass by 0.6 to 1.2 V, depending on the layer, so only the mean of many is a prediction. A state's shares are as the DFT code divides it among the atoms, and another division would give other shares.", "zero_of_the_shifts": "The blank only adds HfO₂ to HfO₂, which should shift nothing, yet its vacuum step lies 0.41 ± 0.05 V from that of the stack with no layer, for an unknown cause. So the zero of these shifts is unsure by about that much, and those from the blank were mostly more negative than the measured ones.", "threshold_shift_of_all_cells_V": {"mean": -2.973, "standard_error": 0.124, "cells": 98, "mean_from_the_stack_with_no_layer": -2.576}, "r2SCAN": {"vacuum_step_hafnia_less_silica_eV": 2.454, "slab_gap_eV": 1.339, "highest_filled_state_shares": {"Si": 0.0, "O": 0.92, "Hf": 0.05, "Rb": 0.03}, "lowest_empty_state_shares": {"Si": 0.33, "O": 0.65, "Hf": 0.0, "Rb": 0.02}, "threshold_shift_V": -4.078, "largest_force_left_eV_per_angstrom": 0.108, "dopants": {"Rb": {"effective_coordination_number": 4.91, "oxygen_bond_angstrom": 2.829, "share_of_its_oxygens_on_Si": 0.57, "share_of_its_oxygens_on_Hf": 0.42}}, "Si_O_Si_bridges": 45, "oxygens_on_one_Si": 6, "O_O_bonds": 0}, "structure_from_the_learned_potentials": {"cell_angstrom": [10.5, 10.5, 31.0], "elements": "Si Si O O O O Si Si O Si Si Si O O Si O O O O O Si Si Si O Si Si O O Si Si O Si O O O O O Si Si O O O O O O O O O O O Si O Si O O O Si O O O Si O O O O O O O O Si Si O O O O O Hf Hf Hf O O O Hf O O O O O Hf O Hf O Hf O O O O Hf O O Hf O Hf Hf Hf O O Hf Hf O Hf O O O O O Hf O O O O O Hf Hf Hf O Hf O Hf O O O O O O Hf O O O O O Hf O Hf O Rb Rb O Rb Rb O Rb Rb Rb Rb Rb Rb O Rb Rb O O", "tags": "111011101000100000101010100111110001000011100110010010100101111001100101112111111212122221212121122212221112112222121112212121122211112222221121111111111111111111", "positions_angstrom": [[9.739, 8.554, 13.369], [8.227, 0.975, 9.276], [1.814, 5.671, 9.597], [2.651, 1.291, 7.304], [0.148, 7.297, 13.701], [10.394, 9.316, 11.987], [4.069, 1.436, 13.533], [8.625, 1.405, 6.195], [5.914, 9.077, 12.276], [2.862, 2.906, 7.235], [1.826, 6.92, 8.588], [10.411, 3.842, 6.145], [4.093, 10.335, 13.721], [6.499, 3.457, 7.468], [7.624, 4.631, 7.512], [4.256, 3.054, 6.313], [7.015, 5.874, 6.688], [8.949, 10.359, 5.772], [8.235, 7.871, 12.77], [7.37, 8.236, 5.647], [0.167, 0.133, 11.109], [3.783, 0.12, 7.342], [2.682, 4.394, 10.062], [3.461, 9.398, 6.311], [6.929, 7.892, 11.827], [7.291, 8.768, 8.853], [8.755, 1.414, 7.838], [6.854, 3.394, 14.96], [5.588, 3.206, 14.086], [7.724, 3.907, 10.399], [5.534, 1.955, 12.934], [4.304, 9.007, 12.695], [2.096, 7.242, 5.442], [6.136, 8.044, 7.963], [7.091, 1.838, 5.709], [0.865, 3.47, 13.577], [9.135, 4.276, 7.058], [0.604, 6.722, 5.929], [6.324, 7.329, 6.499], [3.176, 3.6, 8.693], [2.83, 1.832, 12.603], [9.396, 9.61, 14.494], [7.649, 2.294, 9.978], [7.843, 4.937, 9.076], [9.776, 2.42, 5.563], [7.473, 8.074, 10.287], [1.727, 8.247, 9.492], [1.421, 3.504, 6.728], [3.222, 7.095, 7.764], [8.771, 4.211, 11.502], [3.409, 7.758, 6.286], [8.639, 8.682, 7.894], [5.303, 5.092, 11.748], [4.869, 7.239, 5.778], [3.824, 7.724, 13.402], [10.0, 7.893, 5.664], [8.78, 8.806, 6.245], [1.529, 0.131, 10.206], [7.026, 10.352, 9.101], [6.163, 4.049, 10.884], [1.384, 2.634, 12.37], [5.071, 4.545, 13.268], [1.754, 3.452, 10.966], [5.224, 0.85, 7.117], [3.758, 9.966, 8.803], [0.296, 1.466, 11.998], [3.868, 5.046, 10.968], [0.204, 5.249, 5.308], [0.657, 6.54, 7.546], [2.658, 9.513, 9.95], [5.748, 2.313, 6.596], [9.386, 0.289, 10.134], [4.858, 7.496, 16.75], [6.251, 2.505, 22.056], [7.888, 2.542, 25.686], [0.832, 4.292, 19.974], [4.997, 4.201, 21.486], [2.281, 2.576, 20.248], [4.968, 7.955, 21.593], [2.619, 6.316, 18.207], [3.306, 7.494, 20.542], [2.638, 6.047, 25.68], [10.103, 7.713, 21.596], [10.329, 2.545, 25.629], [3.391, 0.771, 20.089], [7.89, 6.041, 25.681], [2.631, 9.546, 25.684], [10.283, 7.798, 23.672], [9.034, 7.794, 25.259], [0.907, 9.565, 22.044], [6.447, 9.542, 24.159], [0.889, 2.511, 21.96], [9.035, 0.791, 25.261], [9.0, 6.096, 21.374], [7.56, 4.289, 23.87], [5.679, 8.271, 19.71], [7.944, 8.988, 18.316], [3.781, 0.793, 25.259], [5.033, 0.792, 23.674], [7.562, 0.79, 23.873], [7.495, 2.505, 20.376], [5.034, 7.791, 23.672], [3.781, 7.795, 25.256], [3.784, 4.294, 25.261], [2.222, 9.601, 20.386], [6.252, 9.559, 21.99], [3.757, 2.551, 21.748], [1.198, 6.047, 24.153], [7.388, 9.715, 19.967], [5.798, 6.083, 21.942], [6.448, 6.041, 24.158], [7.561, 7.793, 23.871], [5.033, 4.292, 23.676], [10.285, 0.793, 23.673], [3.361, 4.671, 20.474], [10.33, 6.046, 25.626], [1.92, 6.017, 20.065], [8.781, 3.872, 19.748], [3.683, 9.585, 21.851], [2.311, 7.797, 23.865], [2.312, 0.796, 23.868], [2.528, 2.748, 18.358], [6.446, 2.539, 24.159], [10.05, 0.785, 21.492], [1.195, 9.547, 24.154], [8.919, 9.334, 21.299], [4.81, 0.811, 21.54], [10.325, 9.547, 25.628], [1.198, 2.545, 24.156], [2.636, 2.546, 25.685], [0.75, 7.853, 19.955], [8.68, 0.898, 19.853], [8.873, 2.496, 21.895], [6.016, 3.848, 19.822], [5.072, 9.542, 25.627], [9.034, 4.29, 25.256], [5.078, 2.542, 25.633], [5.08, 6.046, 25.632], [7.883, 9.542, 25.692], [2.312, 4.295, 23.87], [1.027, 6.071, 22.023], [9.933, 4.256, 21.438], [10.284, 4.291, 23.671], [4.02, 7.755, 18.414], [2.788, 9.271, 18.377], [2.234, 8.515, 15.475], [4.385, 0.933, 17.612], [6.092, 6.496, 11.819], [10.302, 9.905, 17.727], [4.456, 4.382, 17.449], [4.226, 2.465, 14.828], [2.43, 5.591, 13.977], [0.072, 3.37, 17.591], [4.929, 1.594, 10.279], [7.5, 6.142, 19.032], [9.922, 6.538, 10.735], [6.968, 8.688, 15.697], [3.54, 9.349, 11.272], [9.008, 5.076, 14.005], [8.508, 1.552, 13.514], [6.119, 0.859, 19.926], [0.911, 0.734, 20.015]]}, "structure_after_r2SCAN": {"cell_angstrom": [10.5, 10.5, 31.0], "elements": "Si Si O O O O Si Si O Si Si Si O O Si O O O O O Si Si Si O Si Si O O Si Si O Si O O O O O Si Si O O O O O O O O O O O Si O Si O O O Si O O O Si O O O O O O O O Si Si O O O O O Hf Hf Hf O O O Hf O O O O O Hf O Hf O Hf O O O O Hf O O Hf O Hf Hf Hf O O Hf Hf O Hf O O O O O Hf O O O O O Hf Hf Hf O Hf O Hf O O O O O O Hf O O O O O Hf O Hf O Rb Rb O Rb Rb O Rb Rb Rb Rb Rb Rb O Rb Rb O O", "tags": "111011101000100000101010100111110001000011100110010010100101111001100101112111111212122221212121122212221112112222121112212121122211112222221121111111111111111111", "positions_angstrom": [[9.536, 8.633, 13.431], [8.207, 1.003, 9.289], [1.81, 5.658, 9.568], [2.651, 1.291, 7.304], [-0.021, 7.436, 13.87], [10.319, 9.38, 12.068], [4.083, 1.459, 13.538], [8.625, 1.405, 6.195], [5.858, 9.082, 12.193], [2.862, 2.906, 7.235], [1.826, 6.92, 8.588], [10.411, 3.842, 6.145], [4.098, 10.354, 13.69], [6.499, 3.457, 7.468], [7.624, 4.631, 7.512], [4.256, 3.054, 6.313], [7.015, 5.874, 6.688], [8.949, 10.359, 5.772], [8.164, 7.859, 12.736], [7.37, 8.236, 5.647], [0.134, 0.175, 11.173], [3.783, 0.12, 7.342], [2.676, 4.389, 10.053], [3.461, 9.398, 6.311], [6.877, 7.884, 11.788], [7.291, 8.768, 8.853], [8.755, 1.414, 7.838], [6.879, 3.441, 14.912], [5.578, 3.24, 14.103], [7.693, 3.935, 10.419], [5.534, 1.992, 12.933], [4.26, 9.025, 12.66], [2.096, 7.242, 5.442], [6.136, 8.044, 7.963], [7.091, 1.838, 5.709], [0.971, 3.706, 13.442], [9.135, 4.276, 7.058], [0.604, 6.722, 5.929], [6.324, 7.329, 6.499], [3.176, 3.6, 8.693], [2.845, 1.868, 12.608], [9.084, 9.72, 14.474], [7.6, 2.33, 9.943], [7.843, 4.937, 9.076], [9.776, 2.42, 5.563], [7.459, 8.051, 10.264], [1.73, 8.248, 9.484], [1.421, 3.504, 6.728], [3.222, 7.095, 7.764], [8.714, 4.196, 11.557], [3.409, 7.758, 6.286], [8.639, 8.682, 7.894], [5.256, 5.098, 11.764], [4.869, 7.239, 5.778], [3.745, 7.733, 13.318], [10.0, 7.893, 5.664], [8.78, 8.806, 6.245], [1.453, 0.127, 10.193], [7.026, 10.352, 9.101], [6.126, 4.072, 10.88], [1.427, 2.703, 12.349], [5.021, 4.559, 13.278], [1.751, 3.38, 10.863], [5.224, 0.85, 7.117], [3.758, 9.966, 8.803], [0.334, 1.503, 12.063], [3.84, 5.046, 10.955], [0.204, 5.249, 5.308], [0.657, 6.54, 7.546], [2.616, 9.544, 9.943], [5.748, 2.313, 6.596], [9.354, 0.372, 10.193], [3.768, 7.356, 16.468], [5.163, 2.015, 21.853], [6.814, 2.049, 25.475], [-0.239, 3.801, 19.724], [3.914, 3.708, 21.295], [1.215, 2.092, 20.054], [3.896, 7.461, 21.384], [1.646, 5.837, 17.951], [2.231, 7.025, 20.303], [1.564, 5.553, 25.469], [9.05, 7.204, 21.395], [9.256, 2.052, 25.418], [2.32, 0.273, 19.917], [6.816, 5.547, 25.47], [1.558, 9.052, 25.472], [9.21, 7.304, 23.461], [7.961, 7.3, 25.048], [-0.164, 9.07, 21.823], [5.374, 9.048, 23.948], [-0.178, 2.021, 21.719], [7.962, 0.298, 25.05], [7.938, 5.602, 21.187], [6.487, 3.795, 23.658], [4.603, 7.799, 19.476], [6.898, 8.489, 18.103], [2.708, 0.3, 25.048], [3.96, 0.299, 23.463], [6.489, 0.296, 23.662], [6.425, 2.009, 20.212], [3.961, 7.298, 23.461], [2.708, 7.301, 25.045], [2.71, 3.801, 25.05], [1.164, 9.109, 20.219], [5.188, 9.058, 21.754], [2.676, 2.062, 21.541], [0.124, 5.553, 23.942], [6.338, 9.225, 19.764], [4.71, 5.59, 21.701], [5.374, 5.547, 23.947], [6.488, 7.3, 23.66], [3.96, 3.799, 23.465], [9.212, 0.3, 23.462], [2.296, 4.172, 20.23], [9.257, 5.552, 25.415], [0.852, 5.521, 19.812], [7.705, 3.375, 19.575], [2.613, 9.084, 21.67], [1.238, 7.304, 23.654], [1.239, 0.303, 23.656], [1.451, 2.174, 18.134], [5.373, 2.046, 23.948], [8.983, 0.289, 21.286], [0.122, 9.053, 23.943], [7.863, 8.826, 21.066], [3.743, 0.316, 21.358], [9.252, 9.053, 25.417], [0.125, 2.052, 23.945], [1.563, 2.052, 25.474], [-0.321, 7.338, 19.72], [7.613, 0.421, 19.641], [7.807, 2.0, 21.712], [4.938, 3.337, 19.628], [3.999, 9.048, 25.415], [7.961, 3.797, 25.045], [4.005, 2.048, 25.422], [4.007, 5.552, 25.421], [6.81, 9.049, 25.48], [1.239, 3.802, 23.658], [-0.02, 5.573, 21.776], [8.885, 3.766, 21.24], [9.211, 3.798, 23.46], [2.962, 7.338, 18.191], [1.728, 8.828, 18.169], [1.813, 9.03, 15.216], [3.451, 0.454, 17.566], [6.028, 6.506, 11.795], [9.412, 9.026, 17.538], [3.354, 3.808, 17.478], [4.237, 2.466, 14.842], [2.471, 5.763, 14.654], [-1.257, 2.217, 17.671], [4.912, 1.607, 10.31], [6.446, 5.635, 18.916], [10.286, 6.321, 11.324], [6.103, 8.219, 15.583], [3.488, 9.437, 11.263], [9.178, 5.016, 14.362], [8.406, 1.606, 13.42], [5.056, 0.364, 19.73], [-0.173, 0.23, 19.788]]}, "run_times": ["melt and quench of 2 cells with the learned potential PET-MAD, 64 runs (162 atoms): 3,650 to 7,437 s each on 4 vCPUs (AMD EPYC).", "r²SCAN relaxation, 106 runs (162 atoms): 187 to 972 s each on 16 vCPUs (AMD EPYC, Intel Xeon).", "HSE06 single point, 4 runs (162 atoms): 448 to 1,031 s each on 16 vCPUs (AMD EPYC, Intel Xeon).", "r²SCAN relaxation (162 atoms): 435 s on 16 vCPUs (AMD EPYC)."]}